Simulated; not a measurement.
{"formula": "C7H4FeN3O2S2", "space_group": "P-1", "property": "orbital make-up of the electronic states", "method": {"name": "r²SCAN+rVV10, with Löwdin's projections of the states", "program": "our DFT code", "known_error": "In our tests on 61 crystals, our DFT code and VASP agreed within 0.05 eV on a centre and 1 point on a share nine times in ten, but another choice of orbitals often changes a share by 10 to 60% of itself, and typically moves a centre by 0.1 eV, or by 0.3 for an early metal's d and 0.7 for a metal's p."}, "notes": ["Our DFT code projects the states on free atoms' orbitals, made orthogonal by Löwdin's method, and our own script averages over energy, so counts and shares are approximate.", "A shell's centre is the mean energy of the middle 80% of its filled states, over all its element's atoms, and its marks are the means around their 10% and 90% points. Its count includes its share of the bonds, so a formally empty shell has one too.", "What a shell has below the lowest energy that is counted, as in the 2s bands of N, O and F, is left out, so its count can be short.", "Energies are from the valence-band top, and states are counted down to −12 eV. A shell may have gaps between its marks, so its centre is a mean and needn't be a level. Weight in a distant band can pull a mark far out, and the centre too.", "The shares of the highest filled and the lowest empty state are means over any states that are degenerate with them. Those within 0.3 eV can differ, since a flatter band nearby can outweigh that state.", "The rest of the states lies in shells that aren't named, such as most elements' outer s, or in no orbital, as between the atoms. Most metals' empty p shells aren't projected on, so their neighbours' counts and shares take in part of that weight.", "The remaining notes are on the crystal's structure and ground state.", "Without a U, the gap in r²SCAN+rVV10 of a compound with moments on an open d shell can be several times too narrow.", "r²SCAN+rVV10 can choose the wrong magnetic order, or give one to a crystal that really has none."], "values": {"filled_shells": {"Fe 3d": {"electrons_per_atom": 6.3, "centre_eV": -2.03, "lower_mark_eV": -5.9, "upper_mark_eV": -0.4}, "C 2p": {"electrons_per_atom": 2.7, "centre_eV": -4.94, "lower_mark_eV": -9.5, "upper_mark_eV": -1.0}, "O 2p": {"electrons_per_atom": 3.9, "centre_eV": -6.06, "lower_mark_eV": -8.1, "upper_mark_eV": -0.7}, "N 2p": {"electrons_per_atom": 3.2, "centre_eV": -5.87, "lower_mark_eV": -8.5, "upper_mark_eV": -0.8}, "H 1s": {"electrons_per_atom": 0.7, "centre_eV": -5.9, "lower_mark_eV": -9.9, "upper_mark_eV": -3.3}, "S 3p": {"electrons_per_atom": 4.0, "centre_eV": -2.99, "lower_mark_eV": -7.1, "upper_mark_eV": -0.3}}, "shares_within_0.3_eV_of_the_valence_band_top_percent": {"S 3p": 27, "N 2p": 19, "Fe 3d": 18, "O 2p": 16, "C 2p": 14, "the rest": 4}, "shares_within_0.3_eV_of_the_conduction_band_bottom_percent": {"Fe 3d": 55, "N 2p": 14, "S 3p": 9, "C 2p": 8, "O 2p": 7, "the rest": 6}, "shares_of_the_highest_filled_state_percent": {"S 3p": 33, "Fe 3d": 19, "N 2p": 16, "C 2p": 13, "O 2p": 13, "the rest": 5}, "shares_of_the_lowest_empty_state_percent": {"Fe 3d": 57, "N 2p": 12, "S 3p": 10, "C 2p": 9, "O 2p": 6, "the rest": 6}}, "structure": {"cell": {"a": 7.222, "b": 8.249, "c": 9.064, "alpha": 69.96, "beta": 69.12, "gamma": 77.76}, "sites": [["Fe", "2i", 0.1448, 0.2604, 0.0123], ["C", "2i", 0.0672, 0.5777, 0.7186], ["C", "2i", 0.1425, 0.8527, 0.635], ["C", "2i", 0.1445, 0.0203, 0.6377], ["C", "2i", 0.2542, 0.8052, 0.4903], ["C", "2i", 0.255, 0.1349, 0.4977], ["C", "2i", 0.3645, 0.0865, 0.3549], ["C", "2i", 0.3655, 0.9201, 0.3501], ["O", "2i", 0.3039, 0.922, 0.9967], ["O", "2i", 0.4722, 0.4588, 0.8517], ["N", "2i", 0.0379, 0.7214, 0.7621], ["N", "2i", 0.2073, 0.0506, 0.0177], ["N", "2i", 0.3345, 0.3822, 0.9329], ["H", "2i", 0.0615, 0.061, 0.7467], ["H", "2i", 0.257, 0.2649, 0.5], ["H", "2i", 0.4507, 0.1788, 0.2479], ["H", "2i", 0.4502, 0.88, 0.2409], ["S", "2i", 0.0354, 0.6148, 0.1658], ["S", "2i", 0.2236, 0.5931, 0.5198]], "relaxed_in": "r²SCAN+rVV10", "starting_structure": "a measured one from the Crystallography Open Database"}, "ground_state": {"method": "r²SCAN+rVV10", "program": "our DFT code", "energy_above_hull_meV_per_atom": 427, "magnetic_order": "antiferromagnetic"}, "run_times": {"this_property": ["Our DFT code, r²SCAN+rVV10 single point with density of states (38 atoms, 48 k-points, 504-point k-mesh for the density of states, spin-polarised): 12 min on 16 vCPUs (AMD EPYC)."]}}